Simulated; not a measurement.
{"formula": "Sr2TbAlSe5", "space_group": "Cmc2_1", "property": "point defect", "of": {"defect": "Sr vacancy", "site": ["Sr", "4a", 0, 0.1168, 0]}, "method": {"name": "r²SCAN+rVV10 supercell at one k-point, searched from several starting structures in PBEsol, corrected for its size, and set against HSE06's band edges", "program": "VASP 6.6.1, with our DFT code for the band edges and the permittivity, and pydefect 0.10.1 for the correction", "known_error": "This sort of defect wasn't checked systematically, but donors' levels deeper than 0.1 eV were 0.4 eV from measured ones on average, and anion vacancies' 0.6 eV, and localised holes were up to 0.8 eV too deep; formation energies were 0.5 eV off for Schottky and Frenkel pairs, nearly all in halides, and a like calculation of neutral oxygen vacancies was 0.8 eV off."}, "notes": ["Charges from +4 to −2 were calculated, in a supercell of 54 atoms whose images lie 11.0 Å apart. There, at one mean-value k-point, away from Γ, VASP relaxed 60 defect structures with PBEsol, and then, with r²SCAN+rVV10, the best at each charge that the defect held. A relaxation stops, often at its first step in the second functional, once it is predicted to gain under 4 meV more in the first or 8 meV in the second, and that gain is counted. One that runs out of steps may have up to 50 meV left. The size correction (after Kumagai and Oba) uses a static permittivity of 12.5 to 13.1 by axis. Of two sites it is on the one that is lowest at a charge of −2, by 0.08 eV in PBEsol. Its other charges were started only there, and on another site its levels may differ.", "At a charge of 0 or above, the vacancy's holes can bond the anions around it in many ways. So further starting structures brought those anions together, or moved one towards the empty site. The most promising new structures, if any, were also relaxed in r²SCAN+rVV10, and count where it finds them clearly lower. A still lower one isn't ruled out.", "The remaining notes are on the crystal's structure and ground state.", "Tb is calculated as trivalent, with its 4f electrons held in the core, so their moment and levels are left out. Its PAW file is pslibrary's, regenerated with an added f projector that was set by agreement with VASP.", "The gap in r²SCAN+rVV10 is usually too narrow, but the 4f levels that are left out, above all Pr's and Tb's, can really lie inside a wide gap, and make the real one narrower still."], "caution": "Some of these results are doubtful; see the notes after them.", "values": {"host_band_gap_eV": 2.46, "stable_charges": [2, -1, -2], "further_charges_may_be_stable": true, "transition_levels": [{"charges": "+2/-1", "above_valence_band_eV": null, "below_conduction_band_eV": null}, {"charges": "-1/-2", "above_valence_band_eV": 0.81, "below_conduction_band_eV": 1.65, "kind": "hole localised at the defect"}], "formation_energy_with_fermi_level_at_valence_band_top_eV": {"+2": 1.82, "0": 2.82, "-1": 2.9, "-2": 3.71}, "formation_energy_with_fermi_level_in_mid_gap_eV": 1.25, "growth_for_these_energies": {"favours_the_defect": "most", "chemical_potentials_from_elements_at_0_K_eV": {"Sr": -4.65}, "in_equilibrium_with": ["the phases into which the crystal would decompose, in its place", "solid SrSe from the Materials Project", "solid SrTb₂Se₄ from the Materials Project", "solid Tb₈Se₁₅ from the Materials Project"]}, "opposite_growth": {"chemical_potentials_from_elements_at_0_K_eV": {"Sr": -2.94}, "in_equilibrium_with": ["the phases into which the crystal would decompose, in its place", "elemental Al", "solid SrSe from the Materials Project", "solid SrAl₂Se₄ from the Materials Project"], "adds_to_formation_energy_eV": 1.7}, "unpaired_electrons": {"+2": 0, "-1": 1, "-2": 0}, "capture_of_a_carrier": {"charge_before": -1, "captures": "electron", "zero_phonon_line_eV": 1.65, "relaxation_energy_eV": 0.48, "mean_phonon_energy_meV": 18, "huang_rhys_factor": 26.3, "classical_barrier_to_nonradiative_capture_eV": 0.72, "emission_peak_if_radiative_eV": 1.17, "emission_width_at_300_K_eV": 0.38}}, "structure": {"cell": {"a": 4.088, "b": 18.367, "c": 12.823}, "sites": [["Sr", "4a", 0, 0.1168, 0], ["Sr", "4a", 0, 0.1248, 0.3561], ["Tb", "4a", 0, 0.2064, 0.655], ["Al", "4a", 0, 0.4425, 0.2549], ["Se", "4a", 0, 0.0423, 0.6505], ["Se", "4a", 0, 0.2941, 0.0053], ["Se", "4a", 0, 0.3166, 0.3137], ["Se", "4a", 0, 0.356, 0.6761], ["Se", "4a", 0, 0.4975, 0.9148]], "relaxed_in": "r²SCAN+rVV10", "starting_structure": "a calculated one from the Alexandria database"}, "ground_state": {"method": "r²SCAN+rVV10", "program": "our DFT code", "energy_above_hull_meV_per_atom": 8, "magnetic_order_without_4f_moments": "none"}, "notes_on_the_results": {"notes": ["Aligned by the mean electrostatic potential, HSE06's valence-band top lies 0.30 eV below r²SCAN+rVV10's, and its conduction-band bottom 0.13 eV above r²SCAN+rVV10's, whose gap is 2.03 eV with the supercell's settings. The 4f electrons of Tb are held in the core, so any band edge, level or trapping that they would bring is left out. Unless it is said below, a deep level stays put while those edges move, so its depth changes by that edge's shift.", "The level (+2/−1) isn't settled, since if the localised hole comes out too deep, it comes out too near the valence band. The crossing (+2/−2) doesn't depend on that, and lies 0.47 eV above the valence-band top. At the level (−1/−2) the hole is localised on a single Se (one with 3 Sr and 1 Tb neighbours). Its energy is taken from the orbital that it empties, in the distorted cell with that orbital filled, since r²SCAN would spread it out, and moves with the valence-band top from r²SCAN to HSE06.", "At a charge of −2, its 8 nearest Se (at first 3.09 to 3.50 Å away) move about 0.05 Å outwards. At a charge of +2, one Se atom nearby moves 2.5 Å towards the site, and then has 2 Se at 2.43 Å. At a charge of −1 the defect has the localised hole. 53% of its orbital is on one Se, with 29% in all on two more Se nearby. The first Se's bond to Tb, of 2.71 Å, lengthens by 0.12 Å, and its 3 bonds to Sr, of 3.03 Å, lengthen by between 0.10 and 0.16 Å.", "At a charge of 0 it or the atoms near it can rearrange, but the best such structure that was found misses being stable by 0.28 eV where it comes nearest: one Se atom nearby moves 2.5 Å, and then has 1 Se at 2.40 Å and 1 Tb at 2.87 Å.", "These energies put the crystal 8 meV per atom above its competing phases of other formulas, which is within the functional's error, so it is taken as level with them, which narrows the chemical potentials' range or fixes them.", "At a charge of −1 the defect can capture an electron from the conduction-band bottom, which frees 1.65 eV. The atoms then move, by 3.5 amu^½ Å in mass-weighted distance, and give 0.48 eV to phonons, so the emission peaks at 1.17 eV. Of that relaxation, 0.16 eV is the correction for the cell's size, mostly for the ions' polarisation beyond it. The motion and its forces are only those within the cell. By the forces that set off that motion, the phonons' mean energy is 18 meV, and so the Huang–Rhys factor is 26. That makes the band 0.22 eV wide at half its height in the cold, and 0.38 eV at 300 K. The two states' parabolas cross 0.72 eV up, which is the classical barrier to capture without light. Any error in HSE06's gap passes into these energies. Stiff modes rule the phonons' mean energy, so the Huang–Rhys factor is a lower bound. In our tests in GaN, this method's emission peaks were 0.15 to 0.9 eV too low.", "With the Fermi level at the valence-band top, Tb on Sr's site and a distant vacancy of Tb together cost 1.4 eV less, so there this vacancy may turn into such a pair.", "These numbers aren't settled, and are only for information. Counted from the valence-band top, the runs put the level (+2/−1) at 0.36 eV.", "With the Fermi level less than 0.61 eV below the conduction-band bottom its energy is below zero, so it would form until it had pushed the Fermi level back.", "Only the nearest neighbours are listed, so longer bonds may be left out. HSE06 often makes so wide a gap too narrow, by a few tenths of an eV or, in the widest, by over 2 eV, so levels may lie further from one edge or both than is given, and one just inside the true gap may be missed. The edges' error also passes into the formation energies of charged states, and of those with a shallow or localised carrier."]}, "run_times": {"this_property": ["Our DFT code, r²SCAN single point, 2 runs (18 atoms): 32 s (20 k-points) and 84 s (80 k-points) on 4 vCPUs (Intel Xeon).", "Our DFT code, r²SCAN single point with band energies (18 atoms, 20 k-points, bands at 48 k-points): 29 s on 16 vCPUs (Intel Xeon).", "Our DFT code, r²SCAN single point with band energies, 2 runs (18 atoms): 26 s (20 k-points, bands at 9 k-points) and 61 s (81 k-points, bands at 4 k-points) on 4 vCPUs (Intel Xeon).", "Our DFT code, HSE06 single point (18 atoms, 20 k-points): 3.3 min on 16 vCPUs (Intel Xeon).", "Our DFT code, r²SCAN DFPT Γ-point phonons, permittivity and Born charges with their ground state (18 atoms, 40 k-points, 384-point k-mesh for the field's response in a reduced basis): 40 min on 16 vCPUs (Intel Xeon).", "pydefect, finite-size charge corrections, 56 runs: 2 to 5 s each on 4 vCPUs (AMD EPYC), summing to 2.6 min.", "Its runs, timed or not, include those on the perfect crystal, and any on an element, but not those behind its hull of competing phases."]}}